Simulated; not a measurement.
{"formula": "CePdI6", "space_group": "P-31m", "property": "electric field gradients and quadrupole couplings", "method": {"name": "r²SCAN+rVV10", "program": "dft", "known_error": "In our tests on 74 crystals, none a known magnet or with a U, 83 quadrupole couplings lay typically 10% from the measured ones, but small ones can be far off, and in four salts with nearly degenerate d orbitals Fe's Mössbauer splittings were mostly 1.6 to 3 times too large."}, "notes": ["The gradients are for atoms at rest. Vzz is the tensor's principal value of largest size. A coupling is the size of eQVzz/h, for the isotope's tabulated quadrupole moment Q (Stone, IAEA, INDC(NDS)-0833, 2021).", "Spin–orbit coupling is left out, which can move the gradients at and beside Ce and I. In our tests it moved some heavy elements' by next to nothing, and Bi's in Bi₂Se₃ by over half.", "The gradients are those of the magnetic state, whose order, uneven filling of the orbitals or slight distortion can give a site a gradient or an asymmetry that the structure's symmetry forbids. Where it makes a site's atoms differ, the largest is given. An NQR line leaves out the hyperfine field of that order, which would split it.", "The remaining notes are on the crystal's structure and ground state.", "r²SCAN leaves the 4f electron of trivalent Ce at the Fermi level, which can make an insulator a metal. A partly filled 4f shell has several states in r²SCAN, and a calculation can end in one that is up to 0.1 eV per atom above the lowest.", "Without a U, the gap in r²SCAN+rVV10 of a compound with moments on an open d shell can be several times too narrow.", "r²SCAN+rVV10 can choose the wrong magnetic order, or give one to a crystal that really has none."], "caution": "The crystal's structure or ground state is in some doubt; see the notes after the results.", "structure": {"cell": {"a": 7.207, "c": 6.972}, "sites": [["Ce", "1a", 0, 0, 0], ["Pd", "1b", 0, 0, 0.5], ["I", "6k", 0.3261, 0, 0.2707]], "relaxed_in": "r²SCAN+rVV10", "starting_structure": "a calculated one from the Alexandria database"}, "values": {"sites": {"Ce": {"Vzz_1e21_V_per_m2": null}, "Pd": {"Vzz_1e21_V_per_m2": null}, "I": {"Vzz_1e21_V_per_m2": 38.3, "asymmetry": 0.51, "Vzz_axis": "towards a neighbouring Pd", "isotope": "127I", "quadrupole_coupling_size_MHz": 637, "highest_NQR_line_MHz": 183}}}, "ground_state": {"method": "r²SCAN+rVV10", "program": "dft", "energy_above_hull_meV_per_atom": 86, "magnetic_order": "antiferromagnetic"}, "notes_on_the_results": {"notes": ["In 10²¹ V/m², Vzz comes out as −7.41 (asymmetry 0.04) at Ce. That isn't given as a value, since the f shell may be partly filled, and this calculation can't be relied on for which of its orbitals are filled.", "In 10²¹ V/m², Vzz comes out as +0.95 (asymmetry 0.01) at Pd. That isn't given as a value, since it's what is left of large parts that cancel, on which our codes have disagreed.", "By Löwdin's projections, I's p orbital along the axis of Vzz holds 1.59 electrons, and the two across it 1.79 each on average. These counts move charge from anions to cations, so they compare only between sites with like neighbours, and to about 0.03 electron. In our tests an imbalance of under 0.2 electron followed the gradient poorly.", "The remaining notes are on the crystal's structure and ground state.", "In its magnetic order, a distortion strains the crystal by up to 0.6% and shifts atoms by up to 0.03 Å, which is averaged out in the structure that is given.", "The ground state's band edges weren't searched for again with spin–orbit coupling, so its gap with that may be too wide.", "Its Ce comes out tetravalent, with no moment, which is doubtful in a compound without N, O, F or Cl: in our tests Ce was trivalent in all 30 such compounds that had a gap and a measured structure, though most of their formulas ask for that. So the real crystal, if it exists, may have moments on Ce, and then a narrower gap or none, whatever the method's usual error."]}, "run_times": {"this_property": ["r²SCAN+rVV10 single point with electric field gradients (16 atoms, 96 k-points, spin-polarised): 2.9 min on 16 vCPUs (Intel Xeon).", "r²SCAN+rVV10 single point (16 atoms, 96 k-points, spin-polarised): 3.9 min on 16 vCPUs (Intel Xeon).", "Together these used 1.8 vCPU-hours."]}}